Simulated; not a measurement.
{"formula": "Mg6IrIn2", "space_group": "Immm", "property": "orbital make-up of the electronic states", "method": {"name": "r²SCAN, with Löwdin's projections of the states", "program": "our DFT code", "known_error": "In our tests on 61 crystals, our DFT code and VASP agreed within 0.05 eV on a centre and 1 point on a share nine times in ten, but another choice of orbitals often changes a share by 10 to 60% of itself, and typically moves a centre by 0.1 eV, or by 0.3 for an early metal's d and 0.7 for a metal's p."}, "notes": ["Our DFT code projects the states on free atoms' orbitals, made orthogonal by Löwdin's method, and our own script averages over energy, so counts and shares are approximate.", "A shell's centre is the mean energy of the middle 80% of its filled states, over all its element's atoms, and its marks are the means around their 10% and 90% points. Its count includes its share of the bonds, so a formally empty shell has one too.", "Energies are from the Fermi level, and states are counted down to −12 eV, or −17 for In 5s and In 5p. A shell may have gaps between its marks, so its centre is a mean and needn't be a level. Weight in a distant band can pull a mark far out, and the centre too.", "Densities of states are of both spins, and are converged to about 5%, except beside narrow peaks and in dips. Those at the Fermi level are averaged over about 0.1 eV, so beside a steep edge they take in its tail.", "The rest of the states lies in shells that aren't named, such as most elements' outer s, or in no orbital, as between the atoms. Most metals' empty p shells aren't projected on, so their neighbours' counts and shares take in part of that weight.", "These states are calculated without spin–orbit coupling, which would split In 5p and Ir 5d."], "values": {"filled_shells": {"Ir 5d": {"electrons_per_atom": 8.7, "centre_eV": -2.06, "lower_mark_eV": -3.2, "upper_mark_eV": -0.9}, "In 5s": {"electrons_per_atom": 1.6, "centre_eV": -5.72, "lower_mark_eV": -7.5, "upper_mark_eV": -2.2}, "In 5p": {"electrons_per_atom": 3.5, "centre_eV": -2.24, "lower_mark_eV": -4.9, "upper_mark_eV": -0.4}}, "states_at_the_fermi_level_per_eV_per_atom": 0.37, "mean_states_per_eV_per_atom_in_ranges_from_the_fermi_level": {"−1.5 to 0 eV": 0.5, "−0.3 to 0 eV": 0.41, "0 to 0.3 eV": 0.36, "0 to 1.5 eV": 0.29}, "shares_at_the_fermi_level_percent": {"In 5p": 45, "Ir 5d": 13, "In 5s": 2, "the rest": 39}, "states_at_the_fermi_level_per_eV_per_atom_of_its_element": {"Ir 5d": 0.45, "In 5s": 0.035, "In 5p": 0.76}}, "structure": {"cell": {"a": 4.846, "b": 8.033, "c": 9.896}, "sites": [["Mg", "4g", 0, 0.1742, 0], ["Mg", "8l", 0, 0.201, 0.3501], ["Ir", "2b", 0, 0.5, 0.5], ["In", "4j", 0.5, 0, 0.2976]], "relaxed_in": "r²SCAN", "starting_structure": "a calculated one from the Alexandria database"}, "ground_state": {"method": "r²SCAN", "program": "our DFT code", "energy_above_hull_meV_per_atom": 109, "magnetic_order": "none"}, "notes_on_the_results": {"notes": ["Within 1.5 eV of the Fermi level the density of states, per eV and atom and averaged over about 0.1 eV, is highest (0.69) at −1.05 eV. Within 1.5 eV of the Fermi level it is lowest (0.22) at +1.00 eV.", "The remaining notes are on the crystal's structure and ground state.", "The crystal lies 109 meV per atom above another structure of this formula, one built by analogy with a form of Mg₆RhIn₂, in space group P-62m."]}, "run_times": {"this_property": ["Our DFT code, r²SCAN single point with density of states (9 atoms, 9×9×9 k-mesh, 16×16×16 k-mesh for the density of states): 23 s on 16 vCPUs (AMD EPYC)."]}}